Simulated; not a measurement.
{"title": "Li dissolved in TiAl₃", "series": ["Guests in TiAl₃, on the Al site", "Guests in TiAl₃, on the Ti site", "Li in intermetallic compounds, on a host atom's site"], "method": "Plane-wave PAW DFT in our DFT code, in a neutral periodic cell of the ideal crystal, of fixed size, at 0 K, with no zero-point energy or spin–orbit coupling. The learned potential PET-MAD-S 1.6 proposed starting structures, and gives none of the values. r²SCAN relaxed them with quicker settings: a 2×2×2 k-mesh, a smearing of 0.2 eV, coarser grids, larger cores for a host's late metals, and plane waves that fade out around 390 eV. r²SCAN's energies are single points at those structures, on a 6×6×5 mesh (interpolated from a coarser one) with that cutoff at 390 eV and a search for lower electronic and magnetic states, and are extrapolated from a smearing of 0.1 eV to none. PBEsol, RPBE and optB86b-vdW gave single points on the coarse mesh, with spin only where r²SCAN has moments and with those structures stretched to each one's own lattice, and take r²SCAN's correction for the mesh.", "definitions": "A solution energy is that of putting one guest atom in the crystal, and is positive where that costs energy. The guest comes from body-centred cubic Li. A removed host atom goes to a reservoir at either of two limits. Each is where the host meets that pure element (hexagonal close-packed Ti; face-centred cubic Al) or, if that comes first, where the other element's vacancies cost nothing. Each method has its own limits, which are named as in r²SCAN. These are outer bounds, which ignore antisites, the host's other compounds and any that the guest would form. A relaxation volume is by how much the defect would swell the crystal at a fixed shape (which the bulk modulus also assumes), from the cell's pressure. The strain energy is roughly what that swelling would take off the solution energy, and hasn't been taken off. A route's highest saddle includes the making of any vacancy, and so is its activation energy in equilibrium, along its easiest direction. Routes and sites that aren't listed aren't compared, and may be lower.", "known_errors": "These solution energies haven't been checked against measurements. In compounds, activation energies were on average 51% off the measured ones, and 9 of 10 were too high. That misses our mark for the values. In tests, a final mesh 1.6 times as dense moved 9 solution energies by 0.03 eV on average (0.9% of their size, and 0.06 eV at most). Cells of twice the size moved 15 solution energies by 0.05 eV on average (1.4% of their size, and 0.19 eV at most). VASP in our DFT code's place moved 9 solution energies by 0.01 eV on average (0.3% of their size, and 0.03 eV at most).", "doubts": ["Some of these results are doubtful; see the notes after them."], "host": {"name": "TiAl₃", "structure": "TiAl₃ type", "space_group": "I4/mmm (139)", "r²SCAN lattice constants, Å": [3.825, 3.825, 8.56], "r²SCAN bulk modulus, GPa": 115, "supercell": "108 sites, at least 11.48 Å from their images", "formation energy, eV per atom": {"r²SCAN": -0.43, "PBEsol": -0.4, "RPBE": -0.39, "optB86b-vdW": -0.4}, "r²SCAN mean Bader charges, e": {"Ti": 0.9, "Al": -0.3}, "r²SCAN chemical potentials, in eV from the pure elements'": {"Ti-rich": {"Ti": 0.0, "Al": -0.58}, "Al-rich": {"Ti": -1.74, "Al": 0.0}}}, "sites": {"on the Ti site": {"solution energy, eV": {"against pure Ti": {"r²SCAN": 1.7, "PBEsol": 1.55, "RPBE": 1.47, "optB86b-vdW": 1.49}, "Ti-rich": {"r²SCAN": 1.7, "PBEsol": 1.55, "RPBE": 1.47, "optB86b-vdW": 1.49}, "Al-rich": {"r²SCAN": -0.03, "PBEsol": -0.06, "RPBE": -0.08, "optB86b-vdW": -0.12}}, "agreement": "r²SCAN, PBEsol, RPBE and optB86b-vdW put its value against pure Ti from 1.47 to 1.70 eV, a spread of 14% of r²SCAN's value.", "in r²SCAN": {"guest's nearest atoms' distances, Å": {"Al": [2.69, 2.69, 2.69, 2.69, 2.92, 2.92, 2.92, 2.92, 2.92, 2.92, 2.92, 2.92]}, "guest's Bader charge, e": 0.84, "guest's Bader volume, Å³": 3.3, "guest's moment, μB": 0.0, "relaxation volume, Å³": 1.6, "those distances in the perfect crystal, Å": {"Al": [2.71, 2.71, 2.71, 2.71, 2.87, 2.87, 2.87, 2.87, 2.87, 2.87, 2.87, 2.87]}, "guest's distance from the site, Å": 0.0, "largest move of a host atom, Å": 0.06, "strain energy of the fixed cell, eV": 0.0, "atoms around the guest (x y z from it, Å)": "Al -1.90 -1.90 0.00; Al 1.90 1.90 0.00; Al -1.90 1.91 0.00; Al 1.91 -1.91 0.00; Al 0.00 -1.97 2.15; Al -1.97 0.00 -2.15; Al 0.00 -1.97 -2.15; Al 0.00 1.97 -2.15; Al 1.97 0.00 2.15; Al -1.97 0.00 2.16; Al 0.00 1.97 2.15; Al 1.97 0.00 -2.15"}}, "on the Al site": {"solution energy, eV": {"against pure Al": {"r²SCAN": 1.24, "PBEsol": 1.18, "RPBE": 1.06, "optB86b-vdW": 1.12}, "Ti-rich": {"r²SCAN": 0.66, "PBEsol": 0.64, "RPBE": 0.54, "optB86b-vdW": 0.58}, "Al-rich": {"r²SCAN": 1.24, "PBEsol": 1.18, "RPBE": 1.06, "optB86b-vdW": 1.12}}, "agreement": "r²SCAN, PBEsol, RPBE and optB86b-vdW put its value against pure Al from 1.06 to 1.24 eV, a spread of 15% of r²SCAN's value.", "in r²SCAN": {"guest's nearest atoms' distances, Å": {"Ti": [2.77, 2.77, 2.77, 2.77], "Al": [2.84, 2.84, 2.84, 2.84, 2.85, 2.85, 2.85, 2.85]}, "guest's Bader charge, e": 0.83, "guest's Bader volume, Å³": 3.2, "guest's moment, μB": 0.0, "relaxation volume, Å³": 1.3, "those distances in the perfect crystal, Å": {"Ti": [2.71, 2.71, 2.71, 2.71], "Al": [2.87, 2.87, 2.87, 2.87, 2.87, 2.87, 2.87, 2.87]}, "guest's distance from the site, Å": 0.0, "largest move of a host atom, Å": 0.06, "strain energy of the fixed cell, eV": 0.0, "atoms around the guest (x y z from it, Å)": "Ti 1.95 1.96 0.00; Ti 1.96 -1.96 0.00; Ti -1.96 -1.96 0.00; Ti -1.96 1.96 0.00; Al 1.91 0.00 -2.11; Al 0.00 -1.91 -2.11; Al 0.00 1.91 -2.11; Al -1.91 0.00 -2.11; Al 1.91 0.00 2.11; Al 0.00 -1.91 2.11; Al 0.00 1.91 2.11; Al -1.91 0.00 2.11", "each Wyckoff site's energy over the lowest, with the quicker settings, eV": [["2b", 0.0], ["4d", 0.14]]}}}, "compared": {"Ti-rich": {"lowest of these sites": {"r²SCAN": "Al site", "PBEsol": "Al site", "RPBE": "Al site", "optB86b-vdW": "Al site"}, "each route's highest saddle over the guest on its lowest site, eV": {"by Al vacancies": {"r²SCAN": 2.98, "PBEsol": 2.82, "RPBE": 2.63, "optB86b-vdW": 2.66}}}, "Al-rich": {"lowest of these sites": {"r²SCAN": "Ti site", "PBEsol": "Ti site", "RPBE": "Ti site", "optB86b-vdW": "Ti site"}, "each route's highest saddle over the guest on its lowest site, eV": {"by Al vacancies": {"r²SCAN": 4.84, "PBEsol": 4.59, "RPBE": 4.28, "optB86b-vdW": 4.44}}}}, "notes_on_the_results": {"doubts": ["The route by Al vacancies has doubts, which its own record lists."]}, "run_times": ["r²SCAN relaxation of the perfect supercell, in our DFT code (108 atoms): 36 s on 16 vCPUs (AMD EPYC).", "r²SCAN single points at the full cutoff, on the fine mesh with a search for lower electronic states, and on the coarse mesh, in our DFT code, 3 runs (108 atoms): 503 to 935 s each on 16 vCPUs (AMD EPYC).", "single points in PBEsol, RPBE, optB86b-vdW, in our DFT code, 3 runs (108 atoms): 72 to 106 s each on 8 vCPUs (AMD EPYC).", "relaxations of a reference crystal or molecule in each functional, in our DFT code, 8 runs (2 to 4 atoms): 5 to 43 s each on 8 vCPUs (AMD EPYC).", "a search for single sites' forms with the learned potential PET-MAD-S 1.6, which only proposes structures, 2 runs (108 atoms): 106 to 164 s each on 4 vCPUs (AMD EPYC).", "r²SCAN relaxations of one site, in our DFT code, 2 runs (108 atoms): 61 to 90 s each on 8 vCPUs (AMD EPYC)."]}